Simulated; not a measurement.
{"formula": "ScGe2", "space_group": "Cmcm", "property": "core-level shift in X-ray photoemission", "of": {"line": "Sc 2p", "reference": "scandium, in space group 194"}, "method": {"name": "r²SCAN without spin–orbit coupling, with a core electron lifted to the Fermi level on one atom in a supercell of 54 atoms, and the valence electrons relaxed (ΔSCF). Our own script subtracts the reference crystal's result", "program": "VASP 6.6.1", "known_error": "In our tests on 43 lines of metals it missed the measured shifts by 0.3 eV on average, and Pd's and Pt's in intermetallics were about 0.6 too high."}, "notes": ["A positive shift is a higher binding energy than the reference's. The initial-state part is from the level's depth in the ground state, and the screening part is positive where the hole is screened less well than in the reference. Satellites, vibrations and surfaces are left out.", "The level's depth is from the crystal's own cell, and the screening part from two runs of the supercell with the same settings, with the hole and without. There the hole's atom is a species of its own, and the others may have softer PAW files.", "The reference was calculated at its measured structure."], "values": {"binding_energy_from_the_fermi_level_eV": 398.4, "binding_energy_shift_eV": 0.1, "initial_state_part_eV": -0.16, "screening_part_eV": 0.26, "counted_from": "the Fermi level", "reference_counted_from": "the Fermi level"}, "structure": {"cell": {"a": 3.862, "b": 15.096, "c": 3.786}, "sites": [["Sc", "4c", 0, 0.103, 0.25], ["Ge", "4c", 0, 0.4444, 0.25], ["Ge", "4c", 0, 0.7482, 0.25]], "relaxed_in": "r²SCAN", "starting_structure": "a calculated one from the Materials Project"}, "ground_state": {"method": "r²SCAN", "program": "our DFT code", "energy_above_hull_meV_per_atom": 21, "magnetic_order": "none"}, "notes_on_the_results": {"notes": ["The remaining notes are on the crystal's structure and ground state.", "An estimate puts this formula's other structure higher. It rests on a stored DFT result in our DFT code's r²SCAN."]}, "run_times": {"this_property": ["VASP, r²SCAN ground state with its core levels, 2 runs: 26 s (2 atoms, 5,200 k-points) and 2.2 min (6 atoms, 800 k-points) on 16 vCPUs.", "VASP, r²SCAN ΔSCF core-level binding energy from a ground state and a core-hole run, 2 runs: 11 min (36 atoms, 48 k-points) and 14 min (54 atoms, 36 k-points) on 16 vCPUs.", "Together these used 7.4 vCPU-hours.", "Its runs, timed or not, include those on its reference."]}}